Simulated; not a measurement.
{"formula": "Sr3Mn2Cu2P4", "space_group": "P-3m1", "property": "magnetocrystalline anisotropy and orbital moments", "method": {"name": "r²SCAN with spin–orbit coupling, in the projected form, by second variation, summed by tetrahedra", "program": "dft", "known_error": "On 20 ferromagnetic metals in our tests, given their measured structures and orders, it had the measured easy direction for 16 and the anisotropy constant within a factor of two for 10, but another order can reverse its sign. r²SCAN has no unique form for spins that can tilt. On 60 random magnets with small cells, in the DFT code but with smearing, older PAW data and coarser k-meshes, the spin–orbit part in its multicollinear form, which we trust less, differed from the projected form's by a median of 21%, and had the other sign for 6. In the projected form, second variation came within 10% of self-consistent runs for 56 of the 58 of those that had both."}, "notes": ["In the calculated order, spins are opposed in all of the Mn–Mn pairs at 2.89 Å and in none at 4.12 Å. The real crystal's pattern can be another.", "The anisotropy is for 0 K, and includes the dipolar energy. We haven't tested the orbital moments against measurements.", "The remaining notes are on the crystal's structure and ground state.", "A non-collinear magnetic order, of which none was calculated, may be lower.", "r²SCAN can give a metal moments that are too large, or that the real one lacks, and can choose the wrong order."], "caution": "The crystal's structure or ground state is in some doubt; see the notes after the results.", "values": {"anisotropy_constant_MJ_per_m3": -0.21, "anisotropy_energy_meV_per_magnetic_atom": -0.15, "easy_plane_at_right_angles_to": "c", "direction_is_clear_of_the_k_point_error": true, "orbital_moments_μB": {"spins along c": {"Mn": 0.004}, "spins along a": {"Mn": 0.007}}}, "structure": {"cell": {"a": 4.124, "c": 15.597}, "sites": [["Sr", "1a", 0, 0, 0], ["Sr", "2c", 0, 0, 0.2721], ["Mn", "2d", "1/3", "2/3", 0.4475], ["Cu", "2d", "1/3", "2/3", 0.8634], ["P", "2d", "1/3", "2/3", 0.136], ["P", "2d", "1/3", "2/3", 0.6013]], "relaxed_in": "r²SCAN", "starting_structure": "a calculated one from the Alexandria database"}, "ground_state": {"method": "r²SCAN", "program": "dft", "energy_above_hull_meV_per_atom": 8, "magnetic_order": "antiferromagnetic"}, "notes_on_the_results": {"notes": ["Spin–orbit coupling is added to the collinear state by second variation. In r²SCAN the spin moments within atomic spheres are Mn ±3.87 μB.", "The spins lie in the plane at right angles to c. Along c they cost 0.153 meV per magnetic atom more, so K = −0.214 MJ/m³.", "In meV per magnetic atom, the energy along a less that along c is made of −0.095 from spin–orbit coupling in second variation with smearing, +0.000 from removing the smearing and −0.058 from the dipolar fields between the atoms (without a sample's shape). Half the change in each element's spin–orbit energy is Sr +0.010, Mn −0.093, Cu +0.000, P −0.012. That splits what two elements cause together equally between them, and would add up to the first part if second order were exact.", "Orbital moments are means over a site's atoms, projected on orthogonalised (Löwdin) atomic orbitals, in second variation, and positive where parallel to the atom's spin.", "The dipolar part is summed over the spin density of the run without spin–orbit coupling. It leaves out each atom's field on itself, taking an atom to be all the points that lie nearest to it. With touching spheres as the atoms, it would be −0.059 meV per magnetic atom, in place of −0.058.", "In its projected form, r²SCAN sees the spin density only along the direction that is being tested, so a tilt of the spins away from that direction has no exchange field.", "The finest k-mesh has 1,800 points. The directions' energies are summed on it by tetrahedra, which have no smearing but converge more slowly with the k-mesh. The density, the spin and orbital moments and the elements' shares have a Gaussian smearing of 0.1 eV. The PAW data and the cutoff, of 528 eV, are the defaults of the DFT code.", "The remaining notes are on the crystal's structure and ground state.", "The ground state's bands, in r²SCAN, touch or overlap only slightly, and that functional can close a real gap."]}, "run_times": {"this_property": ["r²SCAN single point (11 atoms, 225 k-points, spin-polarised): 28 s on 4 vCPUs (Intel Xeon).", "NumPy and SciPy, dipolar sum over the spin density: 6 s on 4 vCPUs (Intel Xeon).", "r²SCAN single point with force-theorem magnetic anisotropy, continued from the converged state (11 atoms, 225 k-points, 1,800-point k-mesh for the non-self-consistent bands, spin-polarised): 4.3 min on 4 vCPUs (Intel Xeon).", "Together these used 19 vCPU-minutes."]}}